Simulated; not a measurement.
{"formula": "CsBe2NpCl8", "space_group": "R-3", "property": "relaxed structure and formation energy", "method": {"name": "r²SCAN+rVV10", "program": "dft", "known_error": "On compounds of Pa to Cm in our tests, with or without rVV10, it missed over 50 measured formation enthalpies by 0.07 to 0.08 eV per atom and 147 volumes by 2.2% on average."}, "notes": ["A learned potential took the relaxation's first steps, and DFT finished it. No distortion of lower symmetry was looked for, except any that an order of spins or orbitals brings, so the crystal may be unstable against one.", "The values with spin–orbit coupling rest on a further run, with no atom moved and the spins started along c. All the others leave it out. With Pa to Cm we haven't tested the coupling's effect on the formation energy against measurement, and it can differ much between functionals and between programs.", "The hull is built from a list of measured and predicted phases of these elements, in the same method. Most of those were relaxed by a learned potential and then loosely by DFT, which in a few left the potential's cell as it was.", "In our tests the cohesive energies of Th to Cm missed by up to 1 eV per atom.", "A label such as Cl1 counts that element's sites, in the structure's order.", "The formation energy is relative to bcc Cs, hcp Be, α-Np and Cl₂ molecules.", "Our list of phases has no other structure of this formula, so none was compared.", "A partly filled 5f shell has several states in r²SCAN, and a calculation can end in one that is up to 0.1 eV per atom above the lowest, with another gap and another ranking of the magnetic orders.", "The moments on neptunium are the spins alone, without the orbital moment, which opposes the spin and is usually as large or larger. The real moments on neptunium, and their order, may be quite different, or they may vanish.", "Neptunium has no stable isotope, so this crystal is radioactive.", "r²SCAN+rVV10 can choose the wrong magnetic order, or give one to a crystal that really has none."], "caution": "Some of these results are doubtful; see the notes after them.", "structure": {"cell": {"a": 6.218, "c": 27.868}, "sites": [["Cs", "3a", 0, 0, 0], ["Be", "6c", 0, 0, 0.253], ["Np", "3b", 0, 0, 0.5], ["Cl", "6c", 0, 0, 0.3223], ["Cl", "18f", 0.0141, 0.3165, 0.7743]], "relaxed_in": "r²SCAN+rVV10", "before_relaxation": {"source": "a calculated one from the Alexandria database", "space_group": "R-3", "cell": {"a": 6.292, "c": 31.337}, "sites": [["Cs", "3a", 0, 0, 0], ["Be", "6c", 0, 0, 0.2438], ["Np", "3b", 0, 0, 0.5], ["Cl", "6c", 0, 0, 0.306], ["Cl", "18f", 0.0019, 0.309, 0.7796]]}}, "values": {"formation_energy_eV_per_atom": -2.074, "energy_above_hull_meV_per_atom": 55, "cohesive_energy_eV_per_atom": 4.07, "band_gap_eV": 1.94, "gap_is_direct": true, "least_direct_gap_eV": 1.94, "density_g_per_cm3": 3.59, "volume_Å3_per_atom": 25.92, "magnetic_order": "ferromagnetic", "kind_of_order_is_decided_in_this_method": false, "net_moment_μB_per_formula_unit": 4.0, "formation_energy_with_spin_orbit_eV_per_atom": -2.054, "band_gap_with_spin_orbit_eV": 1.89, "dimensions_of_bonding": 3, "is_polar": false, "nearest_neighbours_Å": {"Be–Cl": 1.93, "Np–Cl": 2.76, "Cs–Cl": 3.6}, "neighbours": {"Cs": "12 Cl (6 at 3.60 and 6 at 3.65 Å) [CsCl₁₂ cuboctahedron]", "Be": "4 Cl (1 at 1.93 and 3 at 2.07 Å) [BeCl₄ tetrahedron]", "Np": "6 Cl at 2.76 Å [NpCl₆ octahedron]", "Cl1": "1 Be at 1.93 Å and 3 Cs at 3.60 Å", "Cl2": "1 Be at 2.07 Å, 1 Np at 2.76 Å and 1 Cs at 3.65 Å"}, "lowest_mixture_of_other_formulas": [{"formula": "CsBe2Cl5", "space_group": "C2", "share_of_atoms": 0.667, "formation_energy_eV_per_atom": -1.927, "structure_is_by_analogy": true}, {"formula": "NpCl3", "space_group": "P6_3/m", "share_of_atoms": 0.333, "formation_energy_eV_per_atom": -2.533, "structure_is_from": "the Materials Project"}], "energy_above_that_mixture_meV_per_atom": 55}, "notes_on_the_results": {"notes": ["The lowest orders that were compared lie within 1 meV per magnetic atom of each other, so in this method the crystal would order only below about 10 K, if at all, unless other pairs of spins couple more strongly.", "The crystal's relaxation moved far from the starting structure.", "Through its 4 Cl, Be shares corners with 3 Np. Through its 6 Cl, Np shares corners with 6 Be. That count leaves out Cs.", "The magnetic order is undecided, since the lowest states are too close to rank with confidence.", "The band gap is direct, at the zone-boundary point k = (0, 0.5, 1). Both edges of the gap belong to the majority spin. The valence bands are as high at Γ, to within 0.01 eV. r²SCAN puts the filled 5f levels of neptunium too high and the empty ones too low, so the real gap may be much wider than r²SCAN's, as it was by 1.5 to 2 eV in our tests of three dioxides. Here k is in the reciprocal axes of the conventional cell."]}, "run_times": {"relaxation_and_ground_state": ["The learned potential PET-OMat, first guess at the structure, which DFT may not use (12 atoms): 11 s on 4 vCPUs (AMD EPYC).", "r²SCAN+rVV10 single point, 3 runs (12 atoms, spin-polarised): from 37 s (25 k-points, light settings) to 2.0 min (32 k-points) on 4 vCPUs (Intel Xeon), summing to 3.7 min.", "r²SCAN+rVV10 single point, 11 runs (spin-polarised): from 19 s (12 atoms, 98 k-points, light settings) to 1.8 min (24 atoms, 100 k-points) on 16 vCPUs (Intel Xeon), summing to 10 min.", "r²SCAN+rVV10 relaxation, 2 runs (12 atoms, 32 k-points, spin-polarised): 75 s (2 steps) and 2.5 min (9 steps) on 16 vCPUs (Intel Xeon).", "r²SCAN+rVV10 single point with band energies, 2 runs (12 atoms, 200 k-points, spin-polarised): 57 s (bands at 50 k-points) and 61 s (bands at 29 k-points) on 16 vCPUs (Intel Xeon).", "r²SCAN+rVV10 single point with band energies (12 atoms, 25 k-points, bands at 12 k-points, spin-polarised): 1.8 min on 4 vCPUs (Intel Xeon).", "r²SCAN+rVV10+SOC single point with band energies (12 atoms, 25 k-points, bands at 12 k-points): 69 s on 16 vCPUs (Intel Xeon).", "Together these used 4.9 vCPU-hours."]}}